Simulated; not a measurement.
{"formula": "La3Re2O9", "space_group": "P-1", "property": "spin–orbit splittings at the band edges", "method": {"name": "r²SCAN with spin–orbit coupling", "program": "dft", "known_error": "In our tests on 11 semiconductors with no atom heavier than tellurium, r²SCAN's split-off energies were typically 5% under the measured ones (in Carrier and Wei, arXiv:cond-mat/0403409), while its gaps are usually too narrow, and its spin splittings have had only one test against measurement (Sakano et al., arXiv:1205.3005)."}, "notes": ["The bands, and so the gap, were made self-consistent with spin–orbit coupling, with no atom moved.", "The crystal has an inversion, which with time reversal keeps every level twofold, so no band's spins are split.", "Coordinates of k are in the reciprocal axes of the conventional cell."], "caution": "The crystal's structure or ground state is in some doubt; see the notes after the results.", "structure": {"cell": {"a": 5.674, "b": 6.87, "c": 11.158, "alpha": 77.57, "beta": 75.65, "gamma": 69.14}, "sites": [["La", "2i", 0.0043, 0.2229, 0.2691], ["La", "2i", 0.2244, 0.1632, 0.8824], ["La", "2i", 0.2819, 0.5944, 0.3811], ["Re", "2i", 0.3574, 0.1211, 0.5701], ["Re", "2i", 0.49, 0.6103, 0.9096], ["O", "2i", 0.068, 0.1145, 0.7099], ["O", "2i", 0.1175, 0.2518, 0.4608], ["O", "2i", 0.1476, 0.8103, 0.9356], ["O", "2i", 0.1806, 0.5098, 0.1884], ["O", "2i", 0.3029, 0.4152, 0.5904], ["O", "2i", 0.3602, 0.4797, 0.8162], ["O", "2i", 0.3723, 0.8221, 0.576], ["O", "2i", 0.3885, 0.1725, 0.0727], ["O", "2i", 0.416, 0.9402, 0.3144]], "relaxed_in": "r²SCAN", "starting_structure": "a measured one from the Crystallography Open Database"}, "values": {"r²SCAN_gap_without_the_coupling_eV": 0.42, "r²SCAN_gap_with_the_coupling_eV": 0.43, "valence_top_at": "near k = (0.5, 0.5, 0.33)", "conduction_bottom_at": "zone-boundary point k = (0, 0, 0.5)", "valence_spin_splitting_meV": 0, "valence_spin_splitting_coefficient_α_eV_Å": 0, "conduction_spin_splitting_meV": 0, "conduction_spin_splitting_coefficient_α_eV_Å": 0}, "ground_state": {"method": "r²SCAN", "program": "dft", "energy_above_hull_meV_per_atom": 0, "magnetic_order": "none"}, "notes_on_the_results": {"notes": ["Without the coupling, neither edge is a threefold level that lies clear of the other bands, so no split-off energy is given.", "The remaining notes are on the crystal's structure and ground state.", "In r²SCAN, a gap as narrow as this crystal's is often half the real one, or less."]}, "run_times": {"this_property": ["r²SCAN+SOC single point with band energies (28 atoms, 40 k-points, with a search for the band edges over many further k-points): 49 s on 16 vCPUs (AMD EPYC)."]}}